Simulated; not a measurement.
{"series": "Responses to fields and strains: GaN with n La on cation sites, in a cell of 48 formula units, as a film at 0% strain", "what_changes": "the number n", "about": "These values are gathered from the members' own records, and the series may have further members that aren't given here. A pair of members is compared in the methods that have both. The methods disagree on it if two put it in opposite orders, each by more than any stated margin, and it's otherwise too close to tell if one is within that margin. Signs are counted likewise. A percentage is null where the mean size is within the margin. Agreement between methods doesn't show that they're right.", "quantities": [{"quantity": "the wurtzite phase's static permittivity along c", "methods_and_checks": ["DFT, for one domain at 0 K, from structures that the learned potential PET-MAD proposed. Each functional has its own relaxations. Against measurements, the static permittivity of stress-free cells in r²SCAN+rVV10 had errors of +0 to +1% (2 values) in GaN."], "members": [{"member": "n = 0 (Ga48N48)", "r²SCAN+rVV10": 10.54, "r²SCAN": 10.63, "PBEsol": 11.19, "LDA": 10.7}, {"member": "n = 4 (Ga44La4N48)", "r²SCAN+rVV10": 12.43, "r²SCAN": 12.54, "PBEsol": 13.23, "LDA": 12.72}, {"member": "n = 8 (Ga40La8N48)", "r²SCAN+rVV10": 14.41, "r²SCAN": 14.58, "PBEsol": 15.4, "LDA": 14.87}, {"member": "n = 16 (Ga32La16N48)", "r²SCAN+rVV10": 19.72, "r²SCAN": 20.06, "PBEsol": 20.97, "LDA": 20.69}], "agreement": {"margin": 0.05, "all methods": {"on_each_member's_sign": {"agree": 4, "disagree": 0}, "on_each_pair's_order": {"agree": 6, "disagree": 0}}, "r²SCAN against r²SCAN+rVV10": {"on_each_member's_sign": {"agree": 4, "disagree": 0}, "on_each_pair's_order": {"agree": 6, "disagree": 0}, "mean_difference": 0.178, "mean_absolute_difference_as_percent_of_the_mean_size": 1.2, "mean_absolute_difference_in_changes_between_members_as_percent_of_their_mean_size": 2.7}, "PBEsol against r²SCAN+rVV10": {"on_each_member's_sign": {"agree": 4, "disagree": 0}, "on_each_pair's_order": {"agree": 6, "disagree": 0}, "mean_difference": 0.923, "mean_absolute_difference_as_percent_of_the_mean_size": 6.5, "mean_absolute_difference_in_changes_between_members_as_percent_of_their_mean_size": 6.7}, "LDA against r²SCAN+rVV10": {"on_each_member's_sign": {"agree": 4, "disagree": 0}, "on_each_pair's_order": {"agree": 6, "disagree": 0}, "mean_difference": 0.47, "mean_absolute_difference_as_percent_of_the_mean_size": 3.3, "mean_absolute_difference_in_changes_between_members_as_percent_of_their_mean_size": 8.8}}}, {"quantity": "the wurtzite phase's e33, in C/m²", "methods_and_checks": ["DFT, for one domain at 0 K, from structures that the learned potential PET-MAD proposed. Each functional has its own relaxations. This quantity wasn't checked against measurements in GaN."], "members": [{"member": "n = 0 (Ga48N48)", "r²SCAN+rVV10": 0.79, "r²SCAN": 0.73, "PBEsol": 0.75, "LDA": 0.81}, {"member": "n = 4 (Ga44La4N48)", "r²SCAN+rVV10": 0.92, "r²SCAN": 0.86, "PBEsol": 0.93, "LDA": 0.99}, {"member": "n = 8 (Ga40La8N48)", "r²SCAN+rVV10": 0.92, "r²SCAN": 0.85, "PBEsol": 0.97, "LDA": 1.04}, {"member": "n = 16 (Ga32La16N48)", "r²SCAN+rVV10": 1.05, "r²SCAN": 0.95, "PBEsol": 1.14, "LDA": 1.15}], "agreement": {"margin": 0.015, "all methods": {"on_each_member's_sign": {"agree": 4, "disagree": 0}, "on_each_pair's_order": {"agree": 5, "disagree": 0, "too_close_to_tell": 1}}, "r²SCAN against r²SCAN+rVV10": {"on_each_member's_sign": {"agree": 4, "disagree": 0}, "on_each_pair's_order": {"agree": 5, "disagree": 0, "too_close_to_tell": 1}, "mean_difference": -0.0725, "mean_absolute_difference_as_percent_of_the_mean_size": 7.9, "mean_absolute_difference_in_changes_between_members_as_percent_of_their_mean_size": 16.7}, "PBEsol against r²SCAN+rVV10": {"on_each_member's_sign": {"agree": 4, "disagree": 0}, "on_each_pair's_order": {"agree": 5, "disagree": 0, "too_close_to_tell": 1}, "mean_difference": 0.0275, "mean_absolute_difference_as_percent_of_the_mean_size": 5.2, "mean_absolute_difference_in_changes_between_members_as_percent_of_their_mean_size": 55.1}, "LDA against r²SCAN+rVV10": {"on_each_member's_sign": {"agree": 4, "disagree": 0}, "on_each_pair's_order": {"agree": 5, "disagree": 0, "too_close_to_tell": 1}, "mean_difference": 0.0775, "mean_absolute_difference_as_percent_of_the_mean_size": 8.4, "mean_absolute_difference_in_changes_between_members_as_percent_of_their_mean_size": 42.3}}}, {"quantity": "the wurtzite phase's d33 with its plane clamped, in pm/V", "methods_and_checks": ["DFT, for one domain at 0 K, from structures that the learned potential PET-MAD proposed. Each functional has its own relaxations. This quantity wasn't checked against measurements in GaN."], "members": [{"member": "n = 0 (Ga48N48)", "r²SCAN+rVV10": 1.96, "r²SCAN": 1.82, "PBEsol": 1.96, "LDA": 1.98}, {"member": "n = 4 (Ga44La4N48)", "r²SCAN+rVV10": 2.73, "r²SCAN": 2.57, "PBEsol": 2.93, "LDA": 2.92}, {"member": "n = 8 (Ga40La8N48)", "r²SCAN+rVV10": 3.17, "r²SCAN": 2.98, "PBEsol": 3.61, "LDA": 3.61}, {"member": "n = 16 (Ga32La16N48)", "r²SCAN+rVV10": 4.96, "r²SCAN": 4.57, "PBEsol": 5.7, "LDA": 5.37}], "agreement": {"margin": 0.05, "all methods": {"on_each_member's_sign": {"agree": 4, "disagree": 0}, "on_each_pair's_order": {"agree": 6, "disagree": 0}}, "r²SCAN against r²SCAN+rVV10": {"on_each_member's_sign": {"agree": 4, "disagree": 0}, "on_each_pair's_order": {"agree": 6, "disagree": 0}, "mean_difference": -0.22, "mean_absolute_difference_as_percent_of_the_mean_size": 6.9, "mean_absolute_difference_in_changes_between_members_as_percent_of_their_mean_size": 8.3}, "PBEsol against r²SCAN+rVV10": {"on_each_member's_sign": {"agree": 4, "disagree": 0}, "on_each_pair's_order": {"agree": 6, "disagree": 0}, "mean_difference": 0.345, "mean_absolute_difference_as_percent_of_the_mean_size": 10.8, "mean_absolute_difference_in_changes_between_members_as_percent_of_their_mean_size": 26.1}, "LDA against r²SCAN+rVV10": {"on_each_member's_sign": {"agree": 4, "disagree": 0}, "on_each_pair's_order": {"agree": 6, "disagree": 0}, "mean_difference": 0.265, "mean_absolute_difference_as_percent_of_the_mean_size": 8.3, "mean_absolute_difference_in_changes_between_members_as_percent_of_their_mean_size": 15.7}}}, {"quantity": "the wurtzite phase's thickness coupling kt², in %", "methods_and_checks": ["DFT, for one domain at 0 K, from structures that the learned potential PET-MAD proposed. Each functional has its own relaxations. This quantity wasn't checked against measurements in GaN."], "members": [{"member": "n = 0 (Ga48N48)", "r²SCAN+rVV10": 1.6, "r²SCAN": 1.4, "PBEsol": 1.5, "LDA": 1.7}, {"member": "n = 4 (Ga44La4N48)", "r²SCAN+rVV10": 2.2, "r²SCAN": 1.9, "PBEsol": 2.3, "LDA": 2.5}, {"member": "n = 8 (Ga40La8N48)", "r²SCAN+rVV10": 2.2, "r²SCAN": 1.9, "PBEsol": 2.5, "LDA": 2.8}, {"member": "n = 16 (Ga32La16N48)", "r²SCAN+rVV10": 2.9, "r²SCAN": 2.4, "PBEsol": 3.4, "LDA": 3.3}], "agreement": {"margin": 0.15, "all methods": {"on_each_member's_sign": {"agree": 4, "disagree": 0}, "on_each_pair's_order": {"agree": 5, "disagree": 0, "too_close_to_tell": 1}}, "r²SCAN against r²SCAN+rVV10": {"on_each_member's_sign": {"agree": 4, "disagree": 0}, "on_each_pair's_order": {"agree": 5, "disagree": 0, "too_close_to_tell": 1}, "mean_difference": -0.325, "mean_absolute_difference_as_percent_of_the_mean_size": 14.6, "mean_absolute_difference_in_changes_between_members_as_percent_of_their_mean_size": 23.1}, "PBEsol against r²SCAN+rVV10": {"on_each_member's_sign": {"agree": 4, "disagree": 0}, "on_each_pair's_order": {"agree": 5, "disagree": 0, "too_close_to_tell": 1}, "mean_difference": 0.2, "mean_absolute_difference_as_percent_of_the_mean_size": 11.2, "mean_absolute_difference_in_changes_between_members_as_percent_of_their_mean_size": 51.3}, "LDA against r²SCAN+rVV10": {"on_each_member's_sign": {"agree": 4, "disagree": 0}, "on_each_pair's_order": {"agree": 5, "disagree": 0, "too_close_to_tell": 1}, "mean_difference": 0.35, "mean_absolute_difference_as_percent_of_the_mean_size": 15.7, "mean_absolute_difference_in_changes_between_members_as_percent_of_their_mean_size": 41.0}}}, {"quantity": "the wurtzite phase's C33, in GPa", "methods_and_checks": ["DFT, for one domain at 0 K, from structures that the learned potential PET-MAD proposed. Each functional has its own relaxations. Against measurements, the stiffness of stress-free cells in r²SCAN+rVV10 had errors of −2 to +5% (5 values) in GaN."], "members": [{"member": "n = 0 (Ga48N48)", "r²SCAN+rVV10": 404.0, "r²SCAN": 399.0, "PBEsol": 382.0, "LDA": 409.0}, {"member": "n = 4 (Ga44La4N48)", "r²SCAN+rVV10": 337.0, "r²SCAN": 333.0, "PBEsol": 316.0, "LDA": 339.0}, {"member": "n = 8 (Ga40La8N48)", "r²SCAN+rVV10": 289.0, "r²SCAN": 285.0, "PBEsol": 269.0, "LDA": 287.0}, {"member": "n = 16 (Ga32La16N48)", "r²SCAN+rVV10": 211.0, "r²SCAN": 209.0, "PBEsol": 200.0, "LDA": 215.0}], "agreement": {"margin": 1.5, "all methods": {"on_each_member's_sign": {"agree": 4, "disagree": 0}, "on_each_pair's_order": {"agree": 6, "disagree": 0}}, "r²SCAN against r²SCAN+rVV10": {"on_each_member's_sign": {"agree": 4, "disagree": 0}, "on_each_pair's_order": {"agree": 6, "disagree": 0}, "mean_difference": -3.75, "mean_absolute_difference_as_percent_of_the_mean_size": 1.2, "mean_absolute_difference_in_changes_between_members_as_percent_of_their_mean_size": 1.4}, "PBEsol against r²SCAN+rVV10": {"on_each_member's_sign": {"agree": 4, "disagree": 0}, "on_each_pair's_order": {"agree": 6, "disagree": 0}, "mean_difference": -18.5, "mean_absolute_difference_as_percent_of_the_mean_size": 6.0, "mean_absolute_difference_in_changes_between_members_as_percent_of_their_mean_size": 5.4}, "LDA against r²SCAN+rVV10": {"on_each_member's_sign": {"agree": 4, "disagree": 0}, "on_each_pair's_order": {"agree": 6, "disagree": 0}, "mean_difference": 2.25, "mean_absolute_difference_as_percent_of_the_mean_size": 1.0, "mean_absolute_difference_in_changes_between_members_as_percent_of_their_mean_size": 3.7}}}]}